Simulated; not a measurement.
{"material": "Ccce AuSn₄(001) on Pnma Co₂Si(100)", "family": "joints between two conductors", "design": {"substrate": "Co2Si", "film": "AuSn4", "fit": 1}, "method": "One abrupt interface between two stoichiometric slabs in vacuum, at 0 K, with the film strained to the substrate. Indices are on the axes of each space group's standard setting. Each crystal was relaxed beforehand in r²SCAN+rVV10 in VASP. The learned potential PET-MAD ranked its faces and endings, and with D3 chose the arrangement, and but for magnetic metals and some other magnets set the film's thinning and inner displacements and each slab's far face, which DFT holds as they are. r²SCAN+rVV10 in our DFT code (PAW, 480 eV, dipole correction) relaxed up to 6 Å on each side of the interface, and the same atoms of each slab alone, for up to three pairs of endings. The values are those of the pair with the highest work of separation less the cost of its two cuts, which is the potential's less what the bare slabs gain in DFT.", "check_against_measurements": {"summary": "The works were compared with published values for 30 pairs. The 6 pairs of solid elements, whose values rest on estimated surface energies, were 0.27 J/m² off (root mean square), but the 24 of a metal on a carbide, nitride or boride, mostly measured as liquid drops and then raised by 28% (the median by which the solid metals' calculated surface energies exceed their liquids' measured surface tensions), were 1.3 J/m² too high on average, and their differences hardly beat predicting none (1.15 against 1.26 J/m²). The work functions of 41 faces, nearly all of elements, were 0.31 eV off, and 0.11 eV too low on average. Works between other compounds, and the distance, are unchecked. About a fifth of the library was added after this comparison: most of its magnets, ordered alloys and semimetals, every crystal of over 24 atoms, and those with Pr, Nd or a noble gas.", "properties": {"work of separation": {"bar": "missed, with an error in a change of 1.18 J/m², against a bar of 0.45 and 1.44 for predicting no change", "least_change_taken_as_resolved": "1.45 J/m²"}, "contact potential": {"bar": "missed, with an error in a change of 0.41 eV, against a bar of 0.30 and 0.82 for predicting no change", "least_change_taken_as_resolved": "0.45 eV"}}}, "warnings": ["Co₂Si is taken to have no magnetic order, and so has no spin here, whether or not r²SCAN would give it a moment.", "Nothing tests how far the two crystals would react in time, or whether this interface could be grown. Other faces, endings or oxygen contents can give very different values."], "caution": "Some of these results are doubtful; see the notes after them.", "substrate": {"formula": "Co2Si", "space_group": "Pnma", "lattice_lengths_A": [4.798, 3.659, 6.982], "face": "(100)", "cells_in_the_ending": 1, "outer_planes_before_relaxing": "Co, Co at 0.4 Å, CoSi at 1.1 Å, CoSi at 1.7 Å", "on_the_relaxed_bare_face": "each element's outermost atom lies at a depth of 0.0 Å for Co and 0.8 Å for Si", "bare_work_function_eV": 4.05}, "film": {"formula": "AuSn4", "space_group": "Ccce", "lattice_lengths_A": [6.533, 11.803, 6.516], "face": "(001)", "cells_in_the_ending": 1, "outer_planes_before_relaxing": "Sn₂, Au at 1.1 Å, Sn₂ at 2.2 Å", "on_the_relaxed_bare_face": "each element's outermost atom lies at a depth of 0.0 Å for Sn and 1.3 Å for Au", "note": "The lattice lengths are the unstrained crystal's, and the bare levels the strained film's.", "bare_work_function_eV": 4.32}, "fit": "2 cells of AuSn₄(001) on 3 of Co₂Si(100), with [1-10] along [001], in 76.7 Å² and 130 atoms; the film is strained by +4.0% and −4.4% in the plane and +0.4% along its normal", "values": {"work_of_separation_J_per_m2": 3.13, "shortest_distance_across_A": 2.47, "contact_potential_eV": 0.26}, "standard_errors": {}, "definitions": {"work_of_separation_J_per_m2": "The energy to part the interface into two relaxed slabs, with the film still strained.", "shortest_distance_across_A": "The shortest distance between an atom of the substrate and one of the film.", "contact_potential_eV": "The film's work function less the substrate's, on the bare faces that join."}, "search": ["the learned potential PET-MAD, with D3's dispersion, relaxed 30 placings of 3 pairs of endings, and has a work of separation of 3.15 J/m² for this one", "Co₂Si ends, before relaxing and in one cell of its face, in Co, Co at 0.4 Å, CoSi at 1.1 Å, CoSi at 1.7 Å", "AuSn₄ ends, before relaxing and in one cell of its face, in Sn₂, Au at 1.1 Å, Sn₂ at 2.2 Å"], "other_endings": ["in the same DFT with Co₂Si ending in Co, CoSi at 0.7 Å, CoSi at 1.3 Å, Co at 2.0 Å, which ranks 0.32 J/m² behind: contact potential −0.08 eV and work of separation 2.69 J/m², with a bare work function of 4.40 eV for Co₂Si and Sn–Co nearest across (its joined cell's furthest atom, of Sn, moved 3.07 Å; less sure, for a rearranged joined cell and a slab that may have changed form)", "in the same DFT with Co₂Si ending in CoSi, CoSi at 0.7 Å, Co at 1.4 Å, Co at 1.8 Å, which ranks 0.88 J/m² behind: contact potential −0.45 eV and work of separation 2.26 J/m², with a bare work function of 4.77 eV for Co₂Si and Sn–Co nearest across (its joined cell's furthest atom, of Sn, moved 2.25 Å; less sure, for a rearranged joined cell and a slab that may have changed form)"], "bonding": "shortest distance across 2.47 Å (Sn–Co, the film's atom first); contacts within 1.17 times their covalent radii and 0.7 Å of both atoms' shortest: Sn–Co 28.7 per nm² at 2.47–2.86 Å, Au–Co 2.6 per nm² at 2.70–2.71 Å", "structure": {"cell_A": [[0.0, 6.982, 0.0], [-10.978, 0.0, 0.0], [0.0, 0.0, 38.4]], "symbols": "Co Si Si Co Co Co Co Si Si Co Co Co Co Si Si Co Co Co Co Si Si Co Co Co Co Si Si Co Co Co Co Si Si Co Co Co Co Si Si Co Co Co Co Si Si Co Co Co Co Si Si Co Co Co Co Si Si Co Co Co Co Si Si Co Co Co Co Si Si Co Co Co Co Si Si Co Co Co Co Si Si Co Co Co Co Si Si Co Co Co Sn Sn Au Sn Sn Sn Sn Au Sn Sn Sn Sn Au Sn Sn Sn Sn Au Sn Sn Sn Sn Au Sn Sn Sn Sn Au Sn Sn Sn Sn Au Sn Sn Sn Sn Au Sn Sn", "substrate_atoms": 90, "positions_from_the_learned_potential_A": [[-6.41, 0.48, 7.17], [-6.4, 2.72, 7.3], [-4.58, 6.29, 7.76], [-4.57, 3.94, 7.91], [-4.57, 1.61, 8.41], [-6.4, 5.4, 8.76], [-6.4, 3.04, 9.52], [-6.4, 0.7, 9.51], [-4.57, 4.23, 10.12], [-4.58, 6.54, 10.16], [-4.57, 1.94, 10.83], [-6.4, 5.04, 11.19], [-6.4, 0.45, 11.81], [-6.4, 2.75, 11.96], [-4.57, 6.24, 12.44], [-4.57, 3.94, 12.57], [-4.58, 1.51, 13.21], [-6.4, 5.47, 13.57], [-6.4, 3.04, 14.22], [-6.4, 0.75, 14.38], [-4.57, 4.23, 14.84], [-4.57, 6.54, 14.99], [-4.58, 1.98, 15.61], [-6.37, 5.03, 15.94], [-6.39, 0.43, 16.66], [-6.4, 2.73, 16.89], [-4.56, 6.22, 17.32], [-4.57, 3.94, 17.29], [-4.55, 1.59, 17.96], [-6.45, 5.31, 18.31], [-2.75, 0.48, 7.17], [-2.74, 2.72, 7.3], [-0.92, 6.29, 7.76], [-0.91, 3.94, 7.91], [-0.92, 1.61, 8.41], [-2.75, 5.4, 8.76], [-2.74, 3.04, 9.52], [-2.74, 0.7, 9.51], [-0.91, 4.23, 10.12], [-0.92, 6.54, 10.16], [-0.91, 1.94, 10.83], [-2.74, 5.04, 11.19], [-2.75, 0.45, 11.81], [-2.74, 2.75, 11.96], [-0.91, 6.24, 12.44], [-0.91, 3.94, 12.57], [-0.92, 1.52, 13.21], [-2.75, 5.47, 13.58], [-2.75, 3.04, 14.22], [-2.75, 0.75, 14.37], [-0.93, 4.24, 14.79], [-0.92, 6.54, 14.97], [-0.92, 1.97, 15.6], [-2.77, 5.03, 15.96], [-2.75, 0.43, 16.65], [-2.74, 2.72, 16.87], [-0.92, 6.26, 17.27], [-0.92, 3.98, 17.13], [-0.88, 1.58, 17.97], [-2.69, 5.26, 18.39], [-10.06, 0.48, 7.17], [-10.06, 2.72, 7.3], [-8.23, 6.29, 7.76], [-8.23, 3.94, 7.91], [-8.23, 1.61, 8.41], [-10.06, 5.4, 8.76], [-10.06, 3.04, 9.52], [-10.06, 0.7, 9.51], [-8.23, 4.23, 10.12], [-8.23, 6.54, 10.16], [-8.23, 1.94, 10.83], [-10.06, 5.04, 11.19], [-10.06, 0.45, 11.81], [-10.06, 2.75, 11.96], [-8.23, 6.24, 12.44], [-8.23, 3.94, 12.57], [-8.23, 1.52, 13.21], [-10.06, 5.47, 13.56], [-10.06, 3.04, 14.22], [-10.06, 0.74, 14.36], [-8.22, 4.24, 14.79], [-8.23, 6.54, 14.97], [-8.22, 1.97, 15.61], [-10.07, 5.04, 15.91], [-10.07, 0.44, 16.63], [-10.06, 2.74, 16.82], [-8.25, 6.29, 17.27], [-8.22, 3.99, 17.11], [-8.28, 1.62, 18.01], [-10.06, 5.22, 18.27], [-9.6, 0.55, 31.2], [-10.27, 3.56, 31.23], [-7.19, 0.31, 30.02], [-6.07, 2.82, 29.36], [-2.82, 1.28, 29.38], [-8.94, 1.01, 28.02], [-10.91, 3.09, 28.04], [-4.44, 2.05, 27.06], [-7.05, 2.24, 25.93], [-1.82, 1.87, 25.94], [-9.8, 0.49, 24.88], [-10.06, 3.61, 24.88], [-7.19, 0.32, 23.92], [-6.14, 2.57, 22.77], [-2.86, 1.47, 22.62], [-10.07, 0.55, 19.48], [-10.74, 2.46, 22.06], [-4.53, 2.4, 20.51], [-6.45, 0.7, 19.42], [-2.67, 0.62, 19.44], [-4.11, 4.04, 31.2], [-4.78, 0.06, 31.23], [-1.7, 3.8, 30.02], [-0.58, 6.31, 29.36], [-8.31, 4.78, 29.38], [-3.45, 4.5, 28.02], [-5.42, 6.58, 28.04], [-9.93, 5.54, 27.06], [-1.56, 5.73, 25.93], [-7.31, 5.36, 25.94], [-4.31, 3.98, 24.88], [-4.57, 0.12, 24.88], [-1.74, 3.79, 23.78], [-0.72, 6.29, 22.78], [-8.05, 4.93, 22.81], [-3.0, 4.94, 21.1], [-5.84, 5.04, 20.76], [-10.01, 5.17, 20.96], [-0.91, 3.6, 19.55], [-8.22, 3.65, 19.56]], "relaxed_positions_A": [[-6.41, 0.48, 7.17], [-6.4, 2.72, 7.3], [-4.58, 6.29, 7.76], [-4.57, 3.94, 7.91], [-4.57, 1.61, 8.41], [-6.4, 5.4, 8.76], [-6.4, 3.04, 9.52], [-6.4, 0.7, 9.51], [-4.57, 4.23, 10.12], [-4.58, 6.54, 10.16], [-4.57, 1.94, 10.83], [-6.4, 5.04, 11.19], [-6.4, 0.45, 11.81], [-6.4, 2.75, 11.96], [-4.57, 6.24, 12.44], [-4.57, 3.94, 12.57], [-4.58, 1.5, 13.22], [-6.4, 5.47, 13.6], [-6.4, 3.03, 14.23], [-6.4, 0.75, 14.4], [-4.57, 4.22, 14.84], [-4.57, 6.53, 15.02], [-4.57, 1.97, 15.63], [-6.39, 5.05, 15.94], [-6.39, 0.43, 16.68], [-6.4, 2.72, 16.95], [-4.57, 6.24, 17.38], [-4.58, 3.96, 17.22], [-4.56, 1.61, 17.97], [-6.45, 5.23, 18.3], [-2.75, 0.48, 7.17], [-2.74, 2.72, 7.3], [-0.92, 6.29, 7.76], [-0.91, 3.94, 7.91], [-0.92, 1.61, 8.41], [-2.75, 5.4, 8.76], [-2.74, 3.04, 9.52], [-2.74, 0.7, 9.51], [-0.91, 4.23, 10.12], [-0.92, 6.54, 10.16], [-0.91, 1.94, 10.83], [-2.74, 5.04, 11.19], [-2.75, 0.45, 11.81], [-2.74, 2.75, 11.96], [-0.91, 6.24, 12.44], [-0.91, 3.94, 12.57], [-0.92, 1.5, 13.22], [-2.75, 5.47, 13.61], [-2.75, 3.03, 14.22], [-2.75, 0.75, 14.39], [-0.93, 4.23, 14.8], [-0.92, 6.54, 14.99], [-0.93, 1.96, 15.62], [-2.76, 5.04, 15.97], [-2.76, 0.42, 16.66], [-2.74, 2.72, 16.95], [-0.91, 6.24, 17.3], [-0.92, 3.96, 17.12], [-0.89, 1.54, 18.0], [-2.7, 5.19, 18.36], [-10.06, 0.48, 7.17], [-10.06, 2.72, 7.3], [-8.23, 6.29, 7.76], [-8.23, 3.94, 7.91], [-8.23, 1.61, 8.41], [-10.06, 5.4, 8.76], [-10.06, 3.04, 9.52], [-10.06, 0.7, 9.51], [-8.23, 4.23, 10.12], [-8.23, 6.54, 10.16], [-8.23, 1.94, 10.83], [-10.06, 5.04, 11.19], [-10.06, 0.45, 11.81], [-10.06, 2.75, 11.96], [-8.23, 6.24, 12.44], [-8.23, 3.94, 12.57], [-8.23, 1.5, 13.22], [-10.06, 5.47, 13.59], [-10.06, 3.03, 14.23], [-10.06, 0.74, 14.39], [-8.23, 4.23, 14.79], [-8.23, 6.54, 14.99], [-8.22, 1.96, 15.63], [-10.07, 5.04, 15.92], [-10.07, 0.42, 16.65], [-10.07, 2.72, 16.88], [-8.25, 6.27, 17.29], [-8.23, 3.97, 17.09], [-8.28, 1.59, 18.03], [-10.06, 5.16, 18.27], [-9.57, 0.51, 31.34], [-10.24, 3.52, 31.37], [-7.16, 0.27, 30.16], [-6.04, 2.78, 29.5], [-2.79, 1.24, 29.52], [-8.91, 0.97, 28.16], [-10.87, 3.05, 28.18], [-4.41, 2.01, 27.2], [-7.01, 2.2, 26.07], [-1.79, 1.83, 26.07], [-9.76, 0.45, 25.02], [-10.03, 3.57, 25.02], [-7.17, 0.29, 24.03], [-6.09, 2.55, 22.86], [-2.89, 1.5, 22.75], [-10.07, 0.51, 19.5], [-10.7, 2.52, 22.13], [-4.53, 2.25, 20.6], [-6.44, 0.63, 19.44], [-2.7, 0.54, 19.44], [-4.08, 4.0, 31.34], [-4.75, 0.03, 31.37], [-1.67, 3.76, 30.16], [-0.55, 6.28, 29.5], [-8.28, 4.74, 29.52], [-3.42, 4.46, 28.16], [-5.39, 6.54, 28.18], [-9.89, 5.5, 27.2], [-1.53, 5.69, 26.07], [-7.28, 5.32, 26.07], [-4.27, 3.94, 25.02], [-4.54, 0.08, 25.02], [-1.68, 3.77, 23.95], [-0.73, 6.29, 22.8], [-8.06, 4.94, 22.86], [-2.98, 4.87, 21.13], [-5.83, 4.97, 20.78], [-10.02, 5.16, 20.97], [-0.9, 3.56, 19.55], [-8.22, 3.64, 19.55]], "largest_force_eV_per_A": 0.024}, "notes_on_the_results": {"warnings": ["The joined cell has rearranged, moving an atom of Sn in AuSn₄ by 2.6 Å, and another search could end elsewhere.", "Co₂Si relaxed to a volume 6% under that of the measured structure from which it started."]}, "run_times": ["structure search with the learned potential PET-MAD and D3 (130 atoms): 399 s on 16 vCPUs (AMD EPYC).", "r²SCAN+rVV10 relaxation of a slab in our DFT code, 7 runs (40 to 130 atoms): 82 to 409 s each on 16 vCPUs (AMD EPYC, Intel Xeon).", "r²SCAN+rVV10 single point of a slab in our DFT code, 7 runs (40 to 130 atoms): 74 to 729 s each on 16 vCPUs (AMD EPYC)."]}